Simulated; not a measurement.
{"formula": "Mg4HgS5", "space_group": "R3m", "property": "band gap", "method": {"name": "HSE06, without phonons or spin–orbit coupling, but for the values that name the coupling", "program": "dft", "known_error": "In our tests on 150 semiconductors to which it gave 1 to 4 eV, HSE06 missed the measured gap by 0.3 eV on average, and was up to about 1 eV too narrow in ionic ones."}, "notes": ["The change that spin–orbit coupling makes to the gap is from HSE06 made self-consistent with it."], "structure": {"cell": {"a": 4.044, "c": 49.429}, "sites": [["Mg", "3a", 0, 0, 0], ["Mg", "3a", 0, 0, 0.1969], ["Mg", "3a", 0, 0, 0.3988], ["Mg", "3a", 0, 0, 0.7978], ["Hg", "3a", 0, 0, 0.597], ["S", "3a", 0, 0, 0.1472], ["S", "3a", 0, 0, 0.3492], ["S", "3a", 0, 0, 0.5454], ["S", "3a", 0, 0, 0.7482], ["S", "3a", 0, 0, 0.9505]], "relaxed_in": "r²SCAN", "starting_structure": "a calculated one from the Alexandria database"}, "values": {"band_gap_eV": 2.28, "gap_type": "direct", "valence_top_at": "Γ", "conduction_bottom_at": "Γ", "least_direct_gap_eV": 2.28, "band_gap_with_spin_orbit_eV": 2.28, "least_direct_gap_with_spin_orbit_eV": 2.28}, "ground_state": {"method": "r²SCAN", "program": "dft", "energy_above_hull_meV_per_atom": 38, "band_gap_eV": 1.72, "band_gap_with_spin_orbit_eV": 1.69, "magnetic_order": "none"}, "run_times": {"this_property": ["HSE06 single point, 2 runs (10 atoms): 11 s (16 k-points) and 32 s (49 k-points) on 16 vCPUs (AMD EPYC).", "HSE06+SOC single point (10 atoms, 16 k-points): 55 s on 16 vCPUs (AMD EPYC).", "Together these used 26 vCPU-minutes."]}}